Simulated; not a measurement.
{"formula": "TmH3", "space_group": "P-3c1", "property": "lattice thermal conductivity", "of": {"temperature_K": 300}, "method": {"name": "harmonic phonons by finite displacements in r²SCAN", "program": "Our DFT code for the forces and phonopy 4.13 for the interpolation, with our own scripts for the force constants and sums", "known_error": "In our tests of r²SCAN, 11 of 136 crystals with a measured structure had an imaginary mode, and in 7 crystals whose lowest mode was at 20i to 73i cm⁻¹, VASP's lay within 9 cm⁻¹ of it."}, "notes": ["The electrons are smeared by 0.15 eV, which weakens any anomaly that comes from the Fermi surface.", "In a metal an imaginary mode can depend on the functional: in our test on a compound without moments, one of about 70i cm⁻¹ in r²SCAN was a real 75 in PBEsol.", "The k-points can move a metal's low modes far: in our tests a denser mesh raised one by half in one metal, and made a large imaginary one real in another.", "Our tests of these vibrations against measurement had no crystal with a partly filled 4f shell in the core.", "The remaining notes are on the crystal's structure and ground state.", "Tm is calculated as trivalent, with its 4f electrons held in the core, so their moment and levels are left out. Its PAW file is pslibrary's, regenerated with an added f projector that was set by agreement with VASP.", "Tm's empty 4f level may really lie below the conduction band, and narrow the gap."], "caution": "Some of these results are doubtful; see the notes after them.", "values": {"conductivity_W_per_m_K": null}, "structure": {"cell": {"a": 6.173, "c": 6.453}, "sites": [["Tm", "6f", 0.3376, 0, 0.25], ["H", "2a", 0, 0, 0.25], ["H", "4d", "1/3", "2/3", 0.1878], ["H", "12g", 0.0326, 0.3532, 0.9097]], "relaxed_in": "r²SCAN", "starting_structure": "a calculated one from the Materials Project"}, "ground_state": {"method": "r²SCAN", "program": "our DFT code", "energy_above_hull_meV_per_atom": 0, "magnetic_order_without_4f_moments": "none"}, "notes_on_the_results": {"notes": ["No conductivity was calculated, since the Boltzmann equation needs every phonon to be real.", "The imaginary modes weren't calculated again with more k-points, although too few can make one where the bands are steep.", "There are imaginary modes at 2 of the 4 wavevectors that were calculated. The lowest calculated mode is 279i cm⁻¹ at Γ. It has 79% of its kinetic energy on H and 21% on Tm, and moves the atoms mostly perpendicular to c. H moves furthest. So the crystal, as calculated, would distort at 0 K, unless zero-point motion prevents it. Heat can make such a structure stable, which harmonic phonons can't show.", "The remaining notes are on the crystal's structure and ground state.", "The ground state's bands, in r²SCAN, touch or overlap only slightly, and that functional can close a real gap."]}, "run_times": {"this_property": ["Our DFT code, r²SCAN single point (24 atoms, 6×6×6 k-mesh): 19 s on 4 vCPUs (AMD EPYC).", "Our DFT code, r²SCAN single point, 57 runs: from 15 s (24 atoms, 6×6×6 k-mesh) to 48 s (48 atoms, 108 k-points) on 16 vCPUs (AMD EPYC), summing to 28 min.", "phonopy, phonon spectrum and thermal properties from given force constants (24 atoms): 3 s on 4 vCPUs (Intel Xeon).", "phonopy, phonon density of states from given force constants (24 atoms): 2 s on 4 vCPUs (Intel Xeon).", "Together these used 7.5 vCPU-hours."]}}